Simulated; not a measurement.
{"formula": "Ca2RuZn3", "space_group": "R-3m", "property": "electric field gradients and quadrupole couplings", "method": {"name": "r²SCAN", "program": "dft", "known_error": "In our tests on 74 crystals, 83 quadrupole couplings of various elements lay typically 10% from the measured ones, and within 25% four times in five, though small ones can be far off."}, "notes": ["The gradients are for atoms at rest. Vzz is the tensor's principal value of largest size. A coupling is the size of eQVzz/h, for the isotope's tabulated quadrupole moment Q (Stone, IAEA, INDC(NDS)-0833, 2021)."], "caution": "Some of these results are doubtful; see the notes after them.", "values": {"sites": {"Ca": {"Vzz_1e21_V_per_m2": 3.08, "asymmetry": 0.0, "isotope": "43Ca", "quadrupole_coupling_size_MHz": 3.04, "highest_NQR_line_MHz": 0.651}, "Ru": {"Vzz_1e21_V_per_m2": -3.55, "asymmetry": 0.0, "isotope": "101Ru", "quadrupole_coupling_size_MHz": 39.5, "highest_NQR_line_MHz": 11.8}, "Zn": {"Vzz_1e21_V_per_m2": -8.53, "asymmetry": 0.13, "Vzz_axis": "towards a neighbouring Ru", "isotope": "67Zn", "quadrupole_coupling_size_MHz": 25.2, "highest_NQR_line_MHz": 7.52}}}, "structure": {"cell": {"a": 5.437, "c": 13.059}, "sites": [["Ca", "6c", 0, 0, 0.3721], ["Ru", "3a", 0, 0, 0], ["Zn", "9d", 0.5, 0, 0.5]], "relaxed_in": "r²SCAN", "starting_structure": "a calculated one from the Alexandria database"}, "ground_state": {"method": "r²SCAN", "program": "dft", "energy_above_hull_meV_per_atom": 0, "magnetic_order": "none"}, "notes_on_the_results": {"notes": ["Among the atoms of Zn, Vzz lies along 3 different directions.", "At Ca and Ru, a coarser mesh of k-points may change the gradient by up to a quarter, or by 0.04 × 10²¹ V/m² where it is small."]}, "run_times": {"this_property": ["r²SCAN single point with electric field gradients (6 atoms, 15×15×15 k-mesh): 14 s on 16 vCPUs (AMD EPYC).", "r²SCAN single point with electric field gradients (6 atoms, 12×12×12 k-mesh): 28 s on 4 vCPUs (AMD EPYC).", "Together these used 5.6 vCPU-minutes."]}}